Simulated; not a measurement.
{"formula": "Ba2GaGeN", "space_group": "P2_1/m", "property": "point defect", "of": {"defect": "K on Ba's site", "site": ["Ba", "2e", 0.1887, 0.25, 0.3819]}, "method": {"name": "HSE06 supercell at one k-point, with the atoms held where r²SCAN+rVV10 left them after a search in PBEsol, and corrected for its size", "program": "VASP 6.6.1, with our DFT code for the band gap and the permittivities, and pydefect 0.10.1 for the correction", "known_error": "Only two deep acceptors' levels were checked, which were 0.06 and 0.13 eV deeper than measured; those tests had no host whose gap r²SCAN closes."}, "notes": ["Charges from +1 to −1 were calculated, in a supercell of 50 atoms whose images lie 10.6 Å apart. There, at one mean-value k-point, away from Γ, VASP relaxed eleven defect structures with PBEsol, and then, with r²SCAN+rVV10, the best at each charge that the defect held. A relaxation stops, often at its first step in the second functional, once it is predicted to gain under 4 meV more in the first or 8 meV in the second, and that gain is counted. One that runs out of steps may have up to 50 meV left. The size correction (after Kumagai and Oba) uses a static permittivity of 16 to 39 by axis, from our DFT code's perturbation theory with r²SCAN. That functional gives this crystal a direct gap of only 0.51 eV, so the permittivity is a rough one, from a coarse k-mesh that avoids the points of high symmetry. Of two sites it is on the one that is lowest at a charge of −1, by 0.11 eV in PBEsol. Its other charges were started only there, and on another site its levels may differ.", "A shallow level's depth isn't the hybrid's own, since the model takes its mass and permittivity from the study in r²SCAN."], "caution": "Some of these results are doubtful; see the notes after them.", "values": {"host_band_gap_eV": 0.38, "stable_charges": [0, -1], "transition_levels": [{"charges": "0/-1", "above_valence_band_eV": 0.0, "below_conduction_band_eV": 0.38, "kind": "shallow acceptor"}]}, "structure": {"cell": {"a": 7.246, "b": 4.184, "c": 9.265, "beta": 108.86}, "sites": [["Ba", "2e", 0.1887, 0.25, 0.3819], ["Ba", "2e", 0.2033, 0.25, 0.9609], ["Ga", "2e", 0.5398, 0.25, 0.754], ["Ge", "2e", 0.6575, 0.25, 0.297], ["N", "2e", 0.8146, 0.25, 0.8281]], "relaxed_in": "r²SCAN+rVV10", "starting_structure": "a measured one from the Crystallography Open Database"}, "ground_state": {"method": "r²SCAN+rVV10", "program": "our DFT code", "energy_above_hull_meV_per_atom": 0, "magnetic_order": "none"}, "notes_on_the_results": {"notes": ["VASP then ran HSE06 on two of the defect's structures and on the perfect cell, with the atoms held. Those are the states that were stable in r²SCAN or might become so, and the hybrid hasn't tested any other charge. The valence-band top is the perfect cell's highest level, moved by r²SCAN's step from its k-point to the true top, and the gap of 0.4 eV is HSE06's by our DFT code.", "As the Fermi level rises through the gap, the defect's charge goes from 0 to −1. (0/−1) is shallow: no deeper state of its hole was found, and a hydrogen-like model with a calculated band mass of 0.24 free-electron masses binds it by under 0.01 eV. No positive state was found to be stable in the gap.", "Counting from the valence-band top, the study from r²SCAN+rVV10's energies, in the same gap, has (0/−1) shallow, under 0.01 eV from the valence-band top by a hydrogen-like model.", "At a charge of −1, it has 2 N at 3.06 Å, 3 Ga at 3.40 to 3.48 Å and 4 Ge at 3.48 to 3.77 Å, where Ba had 2 N at 2.85 Å, 3 Ga at 3.38 to 3.56 Å and 4 Ge at 3.51 to 3.73 Å.", "In HSE06 some of the charge is in a band at a charge of 0, so that state is left out.", "These further numbers aren't settled. A state at a charge of 0 isn't counted, since some of the charge is in a band. If it is counted, then by HSE06's own states, at 0 and −1, (0/−1) lies 0.14 eV inside the valence band. The energy of so spread a hole depends on the cell. At its one k-point, the perfect crystal's highest filled level lies 0.40 eV below the valence-band top, and the hole gains up to 0.10 eV by exchange with itself.", "With so narrow a gap in r²SCAN the bands are far from parabolic, so the band mass is rough, and so is a shallow level's depth. Only the nearest neighbours are listed, so longer bonds may be left out.", "In r²SCAN+rVV10 the crystal's bands meet or nearly do, so its step to the valence-band top is rough.", "The remaining notes are on the crystal's structure and ground state.", "In r²SCAN+rVV10, a gap as narrow as this crystal's is often half the real one, or less."]}, "run_times": {"this_property": ["Our DFT code, r²SCAN single point, 2 runs (10 atoms): 8 s (36 k-points) and 14 s (144 k-points) on 4 vCPUs (AMD EPYC).", "Our DFT code, r²SCAN single point with band energies (10 atoms, 96 k-points, bands at 160 k-points): 14 s on 16 vCPUs (AMD EPYC).", "Our DFT code, r²SCAN single point with band energies, 2 runs (10 atoms, 96 k-points): 13 s (bands at 15 k-points) and 14 s (bands at 22 k-points) on 4 vCPUs (AMD EPYC).", "Our DFT code, HSE06 single point with band energies, 4 runs (10 atoms, 70 k-points): from 3.0 min (bands at 2 k-points) to 6.0 min (bands at 14 k-points) on 16 vCPUs (AMD EPYC), summing to 18 min.", "Our DFT code, r²SCAN single point with band energies (10 atoms, 72 k-points, bands at 4 k-points): 13 s on 4 vCPUs (AMD EPYC).", "Our DFT code, r²SCAN DFPT permittivity and Born charges with their ground state (10 atoms, 36 k-points): 2.1 min on 16 vCPUs (AMD EPYC).", "Our DFT code, r²SCAN DFPT Γ-point phonons with their ground state (10 atoms, 36 k-points): 7.4 min on 16 vCPUs (AMD EPYC).", "pydefect, finite-size charge corrections, 11 runs: 2 to 3 s each on 4 vCPUs (AMD EPYC), summing to 24 s.", "Its runs, timed or not, include those on the perfect crystal, and the semilocal search for the defect's structures."]}}